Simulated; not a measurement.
{"formula": "Cs2CdNp3S8", "space_group": "Cm", "property": "effective masses", "method": {"name": "r²SCAN+rVV10 without spin–orbit coupling or phonons, as the bare bands' conductivity masses, averaged over each edge's carriers at 300 K", "program": "The DFT code and BoltzTraP2 26.3.1"}, "notes": ["A carrier's mass is the harmonic mean over directions.", "The distance to the next band is the least at one k-point, among the states within 0.1 eV of the edge.", "The moments are held in their order, which a real crystal may have lost at 300 K. Another order, even of nearly the same energy, can halve or double a heavy mass.", "Values are capped at 50 mₑ. A heavier mass is only rough, and the interpolation's noise can make it far too light.", "In reality an actinide's 5f bands are much changed by spin–orbit coupling and by correlation, which are left out, so the figures for any edge that is made of them are only a rough guide.", "The remaining notes are on the crystal's structure and ground state.", "A partly filled 5f shell has several states in r²SCAN, and a calculation can end in one that is up to 0.1 eV per atom above the lowest, with another gap and another ranking of the magnetic orders. An order of the 5f electrons can distort a crystal far more here than it really does: in our tests it strained a cubic one by 3.5%.", "The ground state's moments on neptunium are the spins alone, without the orbital moments that spin–orbit coupling brings. The real moments on neptunium, and their order, may be quite different, or they may vanish.", "r²SCAN puts the filled 5f levels of neptunium too high and the empty ones too low, so the real gap may be much wider than r²SCAN's.", "r²SCAN+rVV10 can choose the wrong magnetic order, or give one to a crystal that really has none."], "caution": "Some of these results are doubtful; see the notes after them.", "values": {"electron_mass_mₑ": "over 50", "electron_masses_by_direction_mₑ": {"along b": 41, "at 10° from the normal to the bc plane": "over 50", "at 10° from c": "over 50"}, "electron_density_of_states_mass_mₑ": 16, "effective_density_of_conduction_states_at_300_K_per_cm3": 1.6e+21, "distance_to_the_next_conduction_band_of_its_spin_eV": 0.04, "hole_mass_mₑ": "over 50", "hole_masses_by_direction_mₑ": {"at 20° from the normal to the ab plane": "over 50", "along b": "over 50", "at 20° from a": "over 50"}, "hole_density_of_states_mass_mₑ": 15, "effective_density_of_valence_states_at_300_K_per_cm3": 1.4e+21, "distance_to_the_next_valence_band_of_its_spin_eV": 0.07}, "structure": {"cell": {"a": 13.719, "b": 7.996, "c": 10.107, "beta": 123.18}, "sites": [["Cs", "2a", 0, 0, 0], ["Cs", "2a", 0.3167, 0, 0.031], ["Cd", "2a", 0.5126, 0, 0.5295], ["Np", "2a", 0.0057, 0, 0.4886], ["Np", "4b", 0.2575, 0.2528, 0.4929], ["S", "2a", 0.2448, 0, 0.6608], ["S", "2a", 0.2795, 0, 0.3332], ["S", "2a", 0.7375, 0, 0.6598], ["S", "2a", 0.7682, 0, 0.3169], ["S", "4b", 0.0246, 0.238, 0.3186], ["S", "4b", 0.4933, 0.269, 0.6755]], "relaxed_in": "r²SCAN+rVV10", "starting_structure": "a calculated one from the Alexandria database"}, "ground_state": {"method": "r²SCAN+rVV10", "program": "dft", "energy_above_hull_meV_per_atom": 54, "magnetic_order": "antiferromagnetic", "kind_of_order_is_decided_in_this_method": false}, "notes_on_the_results": {"notes": ["Electrons: 40.7 mₑ along b, 730 at 10° from the normal to the bc plane and 1000 at 10° from c, with a harmonic mean of 110. Their density-of-states mass, with all bands and valleys, is 15.9 mₑ. At the edge's own wavevector, the next band of its spin lies 0.06 eV higher. Among the states within 0.1 eV of the edge, that vertical distance falls to about 0.04 eV.", "Holes: 65 mₑ at 20° from the normal to the ab plane, 100 along b and 110 at 20° from a, with a harmonic mean of 89. Their density-of-states mass, with all bands and valleys, is 14.5 mₑ. At the edge's own wavevector, the next band of its spin lies 0.17 eV lower. Among the states within 0.1 eV of the edge, that vertical distance falls to about 0.07 eV.", "The gap of these bands, 1.01 eV, is well under HSE06's, 2.33, so their edges may be other states than the real ones, or have other shapes.", "The magnetic cell is twice as large as the crystal's primitive cell. That folds the bands, so the next band can be the same one, brought from another wavevector.", "A check of the slopes at some points suggests that the interpolation makes the electrons about 8% too heavy.", "The remaining notes are on the crystal's structure and ground state.", "The crystal's relaxation began in space group R3m with 14 atoms in the primitive cell, and didn't keep that symmetry.", "The magnetic order is undecided, since the states that were compared may fill their orbitals differently.", "An earlier run with moments ended about 15 meV per atom below the ground state that is given, in a state of the electrons that the final runs didn't find again. So the crystal's energy is probably too high by about that, and the differences between its magnetic orders are in doubt."], "on_the_method": {"known_error": "We have no test on magnets or on bands as narrow as its electrons' and holes', whose masses depend strongly on the functional, and whose real carriers often hop as small polarons."}}, "run_times": {"this_property": ["r²SCAN+rVV10 single point with band energies, 5 runs (28 atoms, 50 k-points, spin-polarised): from 10 min (bands at 23 k-points) to 43 min (bands at 320 k-points) on 16 vCPUs, summing to 2.0 h.", "BoltzTraP2, band interpolation and Boltzmann transport (28 atoms, 32 bands, 66 irreducible k-points): 5 s on 4 vCPUs (AMD EPYC).", "Together these used 31 vCPU-hours."]}}